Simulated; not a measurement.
{"formula": "Ru2Rh3Pt4", "space_group": "C2/m", "property": "relaxed structure and formation energy", "method": {"name": "r²SCAN", "program": "dft", "known_error": "On alloys and other crystals with few anions or none in our tests, it missed measured formation enthalpies by 0.05 eV per atom and volumes by 1.5% on average. Its competing phases and elements may have used any of our builds. Put on one zero, their energies agreed within 0.13 meV per atom in nine of ten, but about one magnetic run in fifty ended in another state."}, "notes": ["A learned potential took the relaxation's first steps, and DFT finished it. No distortion of lower symmetry was looked for, except any that an order of spins or orbitals brings, so the crystal may be unstable against one.", "The values with spin–orbit coupling rest on a further run, with no atom moved. All the others leave it out.", "The hull is built from a list of measured and predicted phases of these elements, in the same method. Most of those were relaxed by a learned potential and then loosely by DFT, which in a few left the potential's cell as it was.", "In our tests the cohesive energies of 22 transition metals missed by 0.4 eV per atom on average, and a compound carries its elements' errors in proportion.", "The states at the Fermi level are averaged over about 0.1 eV.", "A label such as Rh1 counts that element's sites, in the structure's order.", "The formation energy is relative to hcp Ru, fcc Rh and fcc Pt.", "Our list of phases has no other structure of this formula, so none was compared."], "structure": {"cell": {"a": 11.551, "b": 3.838, "c": 6.143, "beta": 108.28}, "sites": [["Ru", "4i", 0.3281, 0, 0.0036], ["Rh", "2a", 0, 0, 0], ["Rh", "4i", 0.1136, 0, 0.6792], ["Pt", "4i", 0.2212, 0, 0.325], ["Pt", "4i", 0.448, 0, 0.6759]], "relaxed_in": "r²SCAN", "before_relaxation": {"source": "a calculated one from the Alexandria database", "space_group": "C2/m", "cell": {"a": 11.654, "b": 3.878, "c": 6.192, "beta": 108.24}, "sites": [["Ru", "4i", 0.3287, 0, 0.0035], ["Rh", "2a", 0, 0, 0], ["Rh", "4i", 0.1134, 0, 0.6778], ["Pt", "4i", 0.2213, 0, 0.3254], ["Pt", "4i", 0.4475, 0, 0.6749]]}}, "values": {"formation_energy_eV_per_atom": -0.028, "energy_above_hull_meV_per_atom": 11, "cohesive_energy_eV_per_atom": 5.77, "band_gap_eV": 0.0, "states_at_fermi_level_per_eV_per_atom": 1.18, "unenhanced_sommerfeld_coefficient_mJ_per_K2_per_mol_of_atoms": 2.79, "density_g_per_cm3": 16.58, "volume_Å3_per_atom": 14.36, "magnetic_order": "none", "formation_energy_with_spin_orbit_eV_per_atom": -0.03, "band_gap_with_spin_orbit_eV": 0.0, "states_at_fermi_level_with_spin_orbit_per_eV_per_atom": 1.18, "dimensions_of_bonding": 3, "is_polar": false, "nearest_neighbours_Å": {"Ru–Ru": 2.62, "Ru–Pt": 2.64, "Ru–Rh": 2.65, "Rh–Pt": 2.69, "Rh–Rh": 2.69}, "neighbours": {"Ru": "2 Ru at 2.62 Å, 5 Pt at 2.64 to 2.78 Å and 5 Rh (1 at 2.65, 2 at 2.67 and 2 at 2.77 Å) [cuboctahedron]", "Rh1": "2 Rh at 2.69 Å, 6 Pt (4 at 2.69 and 2 at 2.70 Å) and 4 Ru at 2.77 Å [cuboctahedron]", "Rh2": "3 Ru (1 at 2.65 and 2 at 2.67 Å), 2 Rh at 2.69 and 2.85 Å and 7 Pt (4 at 2.71 and 3 at 2.82 Å) [cuboctahedron]", "Pt1": "3 Ru (1 at 2.64 and 2 at 2.71 Å), 4 Rh (1 at 2.70, 2 at 2.71 and 1 at 2.82 Å) and 5 Pt (2 at 2.74, 2 at 2.80 and 1 at 2.82 Å) [cuboctahedron]", "Pt2": "6 Rh (2 at 2.69, 2 at 2.71 and 2 at 2.82 Å), 2 Ru at 2.72 and 2.78 Å and 4 Pt (2 at 2.74, 1 at 2.78 and 1 at 2.82 Å) [cuboctahedron]"}, "lowest_mixture_of_other_formulas": [{"formula": "Ru3Rh5Pt4", "space_group": "Pmm2", "share_of_atoms": 0.667, "formation_energy_eV_per_atom": -0.043, "structure_is_from": "our own calculations"}, {"formula": "RhPt3", "space_group": "I4/mmm", "share_of_atoms": 0.222, "formation_energy_eV_per_atom": -0.025, "structure_is_from": "the Materials Project"}, {"formula": "RuPt", "space_group": "P4/nmm", "share_of_atoms": 0.111, "formation_energy_eV_per_atom": -0.037, "structure_is_from": "Alexandria"}], "energy_above_that_mixture_meV_per_atom": 11}, "notes_on_the_results": {"notes": ["No lower state came from starting with parallel or opposed spins."]}, "run_times": {"relaxation_and_ground_state": ["The learned potential PET-MAD, first guess at the structure, which DFT may not use (9 atoms): 15 s on 4 vCPUs (AMD EPYC).", "r²SCAN single point, 5 runs (9 atoms): from 12 s (270 k-points, light settings) to 19 s (72 k-points, spin-polarised) on 4 vCPUs (AMD EPYC), summing to 71 s.", "r²SCAN single point, 16 runs: from 8 s (9 atoms, 270 k-points, spin-polarised, light settings) to 27 s (18 atoms, 144 k-points, spin-polarised, light settings) on 16 vCPUs (AMD EPYC), summing to 3.8 min.", "r²SCAN relaxation (9 atoms, 288 k-points, 5 steps): 11 s on 16 vCPUs (AMD EPYC).", "r²SCAN single point with band energies (9 atoms, 360 k-points, bands at 465 k-points): 19 s on 16 vCPUs (AMD EPYC).", "r²SCAN single point with density of states (9 atoms, 240 k-points, 1,920-point k-mesh for the density of states): 13 s on 16 vCPUs (AMD EPYC).", "r²SCAN+SOC single point with density of states (9 atoms, 240 k-points, 1,920-point k-mesh for the density of states): 54 s on 16 vCPUs (AMD EPYC).", "Together these used 92 vCPU-minutes."]}}